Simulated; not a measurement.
{"formula": "Zr6Zn23", "space_group": "Fm-3m", "property": "relaxed structure and formation energy", "method": {"name": "r²SCAN", "program": "dft", "known_error": "On alloys and other crystals with few anions or none in our tests, it missed measured formation enthalpies by 0.05 eV per atom and volumes by 1.5% on average. Its competing phases and elements may have used any of our builds. Put on one zero, their energies agreed within 0.13 meV per atom in nine of ten, but about one magnetic run in fifty ended in another state."}, "notes": ["A learned potential took the relaxation's first steps, and DFT finished it. No distortion of lower symmetry was looked for, except any that an order of spins or orbitals brings, so the crystal may be unstable against one.", "The hull is built from a list of measured and predicted phases of these elements, in the same method. Most of those were relaxed by a learned potential and then loosely by DFT, which in a few left the potential's cell as it was.", "In our tests the cohesive energies of 22 transition metals missed by 0.4 eV per atom on average, and a compound carries its elements' errors in proportion.", "The states at the Fermi level are averaged over about 0.1 eV.", "A label such as Zn1 counts that element's sites, in the structure's order.", "The formation energy is relative to ω-Zr (lower in r²SCAN than its usual form) and hcp Zn.", "Our list of phases has no other structure of this formula, so none was compared."], "structure": {"cell": {"a": 12.167}, "sites": [["Zr", "24e", 0.3089, 0, 0], ["Zn", "4a", 0, 0, 0], ["Zn", "24d", 0, 0.25, 0.25], ["Zn", "32f", 0.1211, 0.1211, 0.1211], ["Zn", "32f", 0.3316, 0.3316, 0.3316]], "relaxed_in": "r²SCAN", "before_relaxation": {"source": "a calculated one from the Alexandria database", "space_group": "Fm-3m", "cell": {"a": 12.307}, "sites": [["Zr", "24e", 0.3113, 0, 0], ["Zn", "4a", 0, 0, 0], ["Zn", "24d", 0, 0.25, 0.25], ["Zn", "32f", 0.1207, 0.1207, 0.1207], ["Zn", "32f", 0.3319, 0.3319, 0.3319]]}}, "values": {"formation_energy_eV_per_atom": -0.274, "energy_above_hull_meV_per_atom": 15, "cohesive_energy_eV_per_atom": 2.62, "band_gap_eV": 0.0, "states_at_fermi_level_per_eV_per_atom": 0.47, "unenhanced_sommerfeld_coefficient_mJ_per_K2_per_mol_of_atoms": 1.1, "density_g_per_cm3": 7.56, "volume_Å3_per_atom": 15.53, "magnetic_order": "none", "dimensions_of_bonding": 3, "is_polar": false, "nearest_neighbours_Å": {"Zn–Zn": 2.48, "Zr–Zn": 2.91}, "neighbours": {"Zr": "12 Zn (4 at 2.91, 4 at 3.09 and 4 at 3.13 Å) and 4 Zr at 3.29 Å", "Zn1": "8 Zn at 2.55 Å [cube]", "Zn2": "8 Zn (4 at 2.48 and 4 at 2.66 Å) and 4 Zr at 3.13 Å [icosahedron]", "Zn3": "10 Zn at 2.55 to 2.95 Å and 3 Zr at 3.09 Å", "Zn4": "9 Zn (3 at 2.48, 3 at 2.69 and 3 at 2.81 Å) and 3 Zr at 2.91 Å [icosahedron]"}, "lowest_mixture_of_other_formulas": [{"formula": "ZrZn4", "space_group": "Fm-3m", "share_of_atoms": 0.862, "formation_energy_eV_per_atom": -0.284, "structure_is_by_analogy": true}, {"formula": "ZrZn3", "space_group": "P6_3/mmc", "share_of_atoms": 0.138, "formation_energy_eV_per_atom": -0.322, "structure_is_from": "the Materials Project"}], "energy_above_that_mixture_meV_per_atom": 15}, "notes_on_the_results": {"notes": ["The relaxed crystal is itself among the listed phases, one from Alexandria.", "No lower state came from starting with parallel or opposed spins. The first, coarse run had moments, which died in the relaxation."]}, "run_times": {"relaxation_and_ground_state": ["The learned potential PET-MAD, first guess at the structure, which DFT may not use (29 atoms): 19 s on 4 vCPUs (AMD EPYC).", "r²SCAN single point, 5 runs (29 atoms): from 20 s (4×4×4 k-mesh, light settings) to 49 s (4×4×4 k-mesh, spin-polarised, light settings) on 4 vCPUs (Intel Xeon), summing to 3.3 min.", "r²SCAN single point, 6 runs: from 12 s (29 atoms, 6×6×6 k-mesh) to 43 s (29 atoms, 4×4×4 k-mesh, spin-polarised, light settings) on 16 vCPUs (Intel Xeon), summing to 3.1 min.", "r²SCAN relaxation, 2 runs (29 atoms, 5×5×5 k-mesh, spin-polarised, 6 steps): 42 to 55 s each on 16 vCPUs (Intel Xeon).", "r²SCAN single point with band energies (29 atoms, 5×5×5 k-mesh, bands at 29 k-points): 16 s on 16 vCPUs (Intel Xeon).", "Together these used 95 vCPU-minutes."]}}